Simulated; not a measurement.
{"film": "amorphous Sc₂O₃", "gas": "He", "method": "Plane-wave PAW DFT in VASP 6.6.1, at Γ, in fixed periodic cells with one neutral molecule or atom of the gas. The learned potential PET-MAD-S 1.6, with D3, proposed the sites and paths, and chose the optimiser's steps. Any structure here was then relaxed on r²SCAN+rVV10's own forces, with a cutoff of 400 eV and VASP's standard PAW datasets for most non-metals. Those settings also gave the vibrations, and leave multiple bonds such as N₂'s about 1% too long. Energies are single points at those structures, with more accurate datasets and a cutoff of 600 eV, in r²SCAN+rVV10, rev-vdW-DF2, PBE0-D3(BJ) and r²SCAN. The last lacks long-range dispersion, and any of them may prefer another site or path than the first's. Spin is assumed to be absent. Energies have no zero-point or thermal term, unless they say so.", "cells": "The film is modelled by 6 periodic cells, with no surface, which were chosen from 11 for a low energy and a wide gap. First the learned potential PET-MAD-S 1.6 quenched them from the melt at a median of about 300 K/ps, with springs to keep hot anions from pairing. r²SCAN, in an earlier build of our DFT code, then aged each by keeping whichever of over 100 local disturbances lowered it, and r²SCAN+rVV10 relaxed it to zero stress. This case tried 5 of them, with their atoms relaxed again in VASP.", "check_against_measurements": "This case has no verdict of its own. r²SCAN+rVV10's medians, with zero-point energy, were compared with measurements by marks that were set beforehand. Plain, melt-quenched amorphous SiO₂ passes, against silica glass. For He, Ne, H₂, O₂, Ar and N₂ the barriers to diffusion are off by 0.11 eV (14%) on average, and the permeabilities, at 200 to 1,000 °C, by a factor of 5. With Kr too, the permeabilities' activation energies are off by 0.16 eV (19%). Ar's barriers are too high, and O₂'s and N₂'s too low. SiO₂ of ordinary density that was built by bond switching is too open: its permeabilities are about 30 times too high, and their activation energies just miss their mark of 25%. A looser set of four barriers to diffusion, whose real films may differ from these cells, is off by 44%, and misses its mark of 35%. He's in amorphous ZrSiO₄ is within 1%, and water's is too low by under 10% in SiO₂ and by about a quarter in porous SiCOH, but H₂'s in hydrogenated carbon is six times too high. Against membranes that probably have pores or defects, with no mark, the activation energies of He and H₂ in SiC:H are six to eight times too high, and in the most methylated SiCOH, He's is about 20% too high and CO₂'s a third of the measured one. So a deposited film may pass a gas far more easily than these cells do.", "known_errors": "These are of the barrier to permeation in r²SCAN+rVV10, with percentages of the values' mean size. A case's cells scatter by 0.42 eV (37%) on average, as a standard deviation, so a median of five is itself rough. In cells of 22 films, nearly all of light elements, eight k-points or single points in a second code (our DFT code) each moved it by under 0.01 eV (under 1%) on average. Relaxing at the final settings moved it by 0.02 eV (1%), mostly through one cell that fell by a fifth. In the learned potential, eight copies of the cell with one molecule lowered it by 0.04 eV (3%) on average, and by up to 0.12 eV, in the 20 that converged. A harder search from another seed gave the same value, to 0.03 eV, in 24 of 28 cells, a lower one in two, a higher one in one, and no path in one. ", "film_alone": {"atoms_in_a_cell": {"O": 63, "Sc": 42}, "density_g_per_cm3": 3.84, "median_gap_at_Γ_eV": {"r²SCAN+rVV10": 4.22, "rev-vdW-DF2": 3.73, "PBE0-D3(BJ)": 6.22, "r²SCAN": 4.23}}, "definitions": "A cell's path is the lowest that was found on which the gas can go on without end, in any one direction, through the periodic film. A window is a narrow place between two voids, and a top is a maximum of the energy along a path. The barrier to permeation is the highest top's energy minus the free gas's, and is negative where the whole path lies below that. The barrier to diffusion is that top's energy minus the cell's lowest site's, for a gas that has come to equilibrium among the sites. The gas has to stay whole, with no new covalent bond, though it may bind to a metal's ion, and H₂O, NH₃, HF and H₂ to any cation. Nothing here includes pinholes, cracks, grain boundaries, pores wider than a cell or transport after a reaction, any of which can carry far more in a real film. The potential searched the windows, dropping any hop in which the gas reacts, and it alone shows that a path joins up. DFT converged those of its tops that could be the highest, and their rivals, and then relaxed to both sides of the highest. A ring is a loop of the film's bonds at that top. The gas is followed in straight lines from the top to the minima on both sides, and may cross the smallest ring well before or after the top, which counts only if that ring is still whole. A larger ring is also named if one was found around the gas at the top. A top's lowest vibration is taken for the one along the path, and is left out. The gas's vibrations are harmonic, with the film held. One whose force constant is negative or under 0.05 eV/Å² is listed as soft, and is raised to that wherever it's used. The film's strain energy is that of its atoms as they stand, with the gas taken away, minus the relaxed film's. Two of the film's atoms count as bonded up to 0.33 Å beyond their covalent radii's sum, but not a metal to a metal, Si or Ge, nor two cations that only share an edge. A bond is listed as broken or made only if their distance also changes by more than 0.5 Å.", "cells_with_a_value": 5, "doubts": ["Some of these results are doubtful; see the notes after them."], "median_barrier_to_permeation_eV": {"r²SCAN+rVV10": 1.69, "rev-vdW-DF2": 1.75, "PBE0-D3(BJ)": 1.67, "r²SCAN": 1.74}, "methods_with_dispersion_agree_on_that": {"on_the_sign": true, "spread_eV": 0.08, "as_a_percent_of_r²SCAN+rVV10's": 5}, "median_barrier_to_diffusion_eV": {"r²SCAN+rVV10": 1.18, "rev-vdW-DF2": 1.15, "PBE0-D3(BJ)": 1.1, "r²SCAN": 1.16}, "r²SCAN+rVV10's_medians_with_the_gas's_zero-point_energy_eV": {"permeation": 1.77, "diffusion": 1.19}, "rough_permeability": {"about": "By transition-state theory at each cell's highest top alone: (kT/h) × (q_top/q_gas) × exp(−E/kT) × L²/(3V) ÷ RT. E is the barrier to permeation with no zero-point energy, L the path's repeat and V the cell's volume. q_top is the partition function of the gas's vibrations there, less the lowest, and q_gas the free ideal gas's in a unit volume, both from the bottoms of their wells. Every method takes r²SCAN+rVV10's vibrations. For a dilute gas, the flux through a film is this times the difference in pressure, divided by the thickness. It leaves out other paths and tops, tunnelling, the film's own motion and any change in the film on heating. It's therefore uncertain by a power of ten at best, and by many where the barrier is high, the film is cold or the cells differ.", "median_log10_of_mol_per_m_s_Pa": {"25 °C": {"r²SCAN+rVV10": -43.0, "rev-vdW-DF2": -43.8, "PBE0-D3(BJ)": -42.6, "r²SCAN": -44.0}, "200 °C": {"r²SCAN+rVV10": -32.1, "rev-vdW-DF2": -32.6, "PBE0-D3(BJ)": -31.8, "r²SCAN": -32.7}, "400 °C": {"r²SCAN+rVV10": -26.6, "rev-vdW-DF2": -27.0, "PBE0-D3(BJ)": -26.4, "r²SCAN": -27.0}}, "r²SCAN+rVV10's_in_each_cell": {"25 °C": [-42.9, -37.3, -43.0, -45.2, -43.2], "200 °C": [-32.1, -28.5, -32.1, -33.4, -32.2], "400 °C": [-26.6, -24.1, -26.6, -27.4, -26.7]}}, "by_cell": {"cell 1": {"search": "The potential tried 72 windows and relaxed 39 hops among 39 sites, in 15,865 force calls. The path repeats after 11.0 Å. DFT was run at 3 of its 7 tops, and at 2 of rival paths.", "highest_top": {"energy_above_the_free_gas_eV": {"r²SCAN+rVV10": 1.69, "rev-vdW-DF2": 1.72, "PBE0-D3(BJ)": 1.67, "r²SCAN": 1.74}, "r²SCAN+rVV10": {"it_is": "a converged saddle", "zero-point_energy_above_the_free_gas's_eV": 0.09, "gas's_wavenumbers_per_cm": [650, 770], "nearest_contacts_Å": "He···O 2.01, He···O 2.02, He···O 2.07, He···Sc 2.23, He···Sc 2.27, He···Sc 2.45", "gas's_Bader_charge": -0.05, "from_its_centre_to_the_untouched_film's_nearest_atom_Å": 1.82, "film's_largest_move_Å": "O 0.39", "film's_strain_energy_eV": 0.37, "film's_bonds_changed": "none", "film's_atoms_within_4_Å_of_that_centre": "O -0.65 1.32 -1.37; O 1.20 0.24 1.61; O -0.69 -1.89 -0.48; Sc 0.18 2.15 0.57; Sc 1.09 -1.79 0.86; Sc -1.73 -0.57 -1.64; O 2.22 0.44 -1.65; O -1.26 1.87 1.99; Sc -0.35 0.38 3.14; O -1.77 -0.96 2.50; Sc -2.03 -2.30 1.01; Sc 1.01 1.71 -2.55; O 1.98 -2.44 -0.90; O 1.82 2.83 -0.55; O -3.28 -1.12 -0.11; Sc 3.29 1.37 -0.24; O -0.61 -1.44 -3.23; O -0.22 -3.00 1.96; Sc 0.33 -3.02 -2.09; O -3.21 0.92 -1.80; O 1.31 3.15 2.01; O -0.71 3.90 0.13; Sc -2.08 2.53 -2.29; Sc 2.50 1.39 2.79"}}, "barrier_to_diffusion_eV": {"r²SCAN+rVV10": 1.07, "rev-vdW-DF2": 1.04, "PBE0-D3(BJ)": 1.06, "r²SCAN": 1.07}, "the_step_across_that_top_in_r²SCAN+rVV10": {"gas's_move_Å": 3.1, "film's_largest_move_Å": 0.2, "smallest_ring_found_that_the_gas_passes_through": "Sc₃O₃", "top_above_the_minima_on_its_two_sides,_at_the_relaxations'_settings_eV": [1.08, 0.9]}}, "cell 2": {"search": "The potential tried 71 windows and relaxed 13 hops among 29 sites, in 7,024 force calls. The path repeats after 10.9 Å. DFT was run at 1 of its 3 tops, and at 0 of rival paths.", "highest_top": {"energy_above_the_free_gas_eV": {"r²SCAN+rVV10": 1.36, "rev-vdW-DF2": 1.42, "PBE0-D3(BJ)": 1.34, "r²SCAN": 1.42}, "r²SCAN+rVV10": {"it_is": "a converged saddle", "zero-point_energy_above_the_free_gas's_eV": 0.08, "gas's_wavenumbers_per_cm": [550, 760], "nearest_contacts_Å": "He···O 2.04, He···O 2.14, He···O 2.14, He···Sc 2.17, He···Sc 2.22, He···O 2.37", "gas's_Bader_charge": -0.05, "from_its_centre_to_the_untouched_film's_nearest_atom_Å": 1.5, "film's_largest_move_Å": "O 0.58", "film's_strain_energy_eV": 0.37, "film's_bonds_changed": "none", "film's_atoms_within_4_Å_of_that_centre": "O 1.99 -0.45 0.02; O -1.74 1.10 0.55; O -0.48 -1.84 -0.98; Sc -0.32 2.05 -0.64; Sc -2.04 -0.83 0.23; O 0.86 1.93 1.06; O 0.76 1.24 -2.23; Sc 1.50 -2.17 -0.82; Sc 2.35 0.59 1.72; O -1.23 -2.22 1.61; Sc -0.54 1.47 2.60; Sc 2.60 0.49 -1.68; O -2.91 -0.82 -1.56; O -1.82 2.11 -2.21; O 1.75 -2.98 1.01; O 1.20 0.60 3.38; O 2.69 -1.33 -2.36; Sc -1.75 -2.76 -2.14; O -1.81 0.06 3.47; O 1.22 3.58 -1.00; O 3.67 1.45 -0.18; O -1.26 3.75 -0.12"}}, "barrier_to_diffusion_eV": {"r²SCAN+rVV10": 0.9, "rev-vdW-DF2": 0.91, "PBE0-D3(BJ)": 0.85, "r²SCAN": 0.89}, "the_step_across_that_top_in_r²SCAN+rVV10": {"gas's_move_Å": 4.9, "film's_largest_move_Å": 0.3, "smallest_ring_found_that_the_gas_passes_through": "Sc₄O₄", "top_above_the_minima_on_its_two_sides,_at_the_relaxations'_settings_eV": [0.84, 0.9]}}, "cell 3": {"search": "The potential tried 71 windows and relaxed 33 hops among 32 sites, in 15,203 force calls. The path repeats after 10.7 Å. DFT was run at 2 of its 4 tops, and at 0 of rival paths.", "highest_top": {"energy_above_the_free_gas_eV": {"r²SCAN+rVV10": 1.68, "rev-vdW-DF2": 1.76, "PBE0-D3(BJ)": 1.68, "r²SCAN": 1.74}, "r²SCAN+rVV10": {"it_is": "a converged saddle", "zero-point_energy_above_the_free_gas's_eV": 0.1, "gas's_wavenumbers_per_cm": [690, 900], "nearest_contacts_Å": "He···Sc 1.92, He···Sc 1.97, He···O 2.02, He···O 2.09, He···O 2.19, He···Sc 2.37", "gas's_Bader_charge": -0.04, "from_its_centre_to_the_untouched_film's_nearest_atom_Å": 1.82, "film's_largest_move_Å": "O 0.19", "film's_strain_energy_eV": 0.27, "film's_bonds_changed": "none", "film's_atoms_within_4_Å_of_that_centre": "Sc -0.95 -1.39 -0.92; Sc -0.30 0.62 1.85; O 1.06 1.61 0.61; O 0.30 -0.19 -2.06; O -1.25 -1.36 1.18; Sc 1.71 1.07 -1.25; O 0.67 -2.40 -0.28; O -2.29 0.16 -1.51; O 1.43 -0.36 2.36; O -2.24 1.18 1.69; O 0.33 2.58 -1.79; Sc -1.10 1.37 -2.78; Sc 2.59 -1.68 1.20; O 3.41 -0.40 -0.42; Sc -3.29 1.08 -0.05; Sc -0.16 -3.31 1.39; Sc 2.20 1.87 2.36; O 0.34 2.01 3.19; O -2.35 -2.66 -1.49; Sc -2.85 -0.84 2.49; Sc 1.06 3.73 -0.06"}}, "barrier_to_diffusion_eV": {"r²SCAN+rVV10": 1.44, "rev-vdW-DF2": 1.48, "PBE0-D3(BJ)": 1.45, "r²SCAN": 1.44}, "the_step_across_that_top_in_r²SCAN+rVV10": {"gas's_move_Å": 3.7, "film's_largest_move_Å": 0.8, "smallest_ring_found_that_the_gas_passes_through": "Sc₃O₃", "top_above_the_minima_on_its_two_sides,_at_the_relaxations'_settings_eV": [1.04, 0.87]}}, "cell 4": {"search": "The potential tried 74 windows and relaxed 106 hops among 53 sites, in 47,652 force calls. The path repeats after 15.2 Å. DFT was run at 4 of its 12 tops, and at 12 of rival paths.", "highest_top": {"energy_above_the_free_gas_eV": {"r²SCAN+rVV10": 1.85, "rev-vdW-DF2": 1.87, "PBE0-D3(BJ)": 1.94, "r²SCAN": 1.92}, "r²SCAN+rVV10": {"it_is": "a converged saddle", "zero-point_energy_above_the_free_gas's_eV": 0.07, "gas's_wavenumbers_per_cm": [580, 600], "nearest_contacts_Å": "He···Sc 2.15, He···Sc 2.15, He···O 2.16, He···O 2.20, He···O 2.25, He···O 2.25", "gas's_Bader_charge": -0.05, "from_its_centre_to_the_untouched_film's_nearest_atom_Å": 1.51, "film's_largest_move_Å": "O 1.03", "film's_strain_energy_eV": 0.92, "part_of_that_which_stays_once_the_film_is_relaxed_without_the_gas_eV": 0.08, "film's_bonds_changed": {"broken": {"Sc–O": 4}, "made": {"Sc–O": 3}}, "film's_atoms_within_4_Å_of_that_centre": "Sc 0.43 1.79 1.11; Sc 0.57 -1.74 -1.13; O -1.24 0.51 1.70; O -0.68 -1.97 0.70; O -0.38 -0.21 -2.20; O 1.80 1.28 -0.40; Sc 0.51 1.58 -2.05; Sc -0.25 -1.01 2.70; O 1.44 0.08 2.58; O 1.95 -2.19 0.48; Sc -2.60 -1.04 1.11; O -0.14 2.98 -0.65; O 2.36 -0.73 -2.26; Sc -2.35 -0.94 -2.36; O -1.02 -2.59 -2.13; Sc 3.45 0.10 -0.71; O -3.11 -1.88 -0.64; O -0.79 3.09 2.10; Sc 0.41 -3.60 1.33; Sc 2.86 -1.36 2.23; O -3.78 0.84 0.91; O 1.89 2.76 2.17"}}, "barrier_to_diffusion_eV": {"r²SCAN+rVV10": 1.6, "rev-vdW-DF2": 1.58, "PBE0-D3(BJ)": 1.64, "r²SCAN": 1.59}, "the_step_across_that_top_in_r²SCAN+rVV10": {"gas's_move_Å": 3.9, "film's_largest_move_Å": 1.7, "smallest_ring_found_that_the_gas_passes_through": "Sc₄O₄", "top_above_the_minima_on_its_two_sides,_at_the_relaxations'_settings_eV": [1.6, 0.56]}}, "cell 5": {"search": "The potential tried 73 windows and relaxed 74 hops among 48 sites, in 28,833 force calls. The path repeats after 10.8 Å. DFT was run at 1 of its 8 tops, and at 5 of rival paths.", "highest_top": {"energy_above_the_free_gas_eV": {"r²SCAN+rVV10": 1.71, "rev-vdW-DF2": 1.75, "PBE0-D3(BJ)": 1.64, "r²SCAN": 1.76}, "r²SCAN+rVV10": {"it_is": "a converged saddle", "zero-point_energy_above_the_free_gas's_eV": 0.08, "gas's_wavenumbers_per_cm": [580, 720], "nearest_contacts_Å": "He···O 2.03, He···O 2.07, He···O 2.08, He···Sc 2.31, He···Sc 2.36, He···Sc 2.83", "gas's_Bader_charge": -0.05, "from_its_centre_to_the_untouched_film's_nearest_atom_Å": 1.62, "film's_largest_move_Å": "O 0.53", "film's_strain_energy_eV": 0.66, "film's_bonds_changed": {"broken": {"Sc–O": 1}}, "film's_atoms_within_4_Å_of_that_centre": "O -1.06 1.31 -1.14; O 1.39 -1.48 -0.41; O -0.40 0.45 1.99; Sc 1.54 0.02 -1.72; Sc 0.27 -1.65 1.66; Sc -2.18 -0.26 -1.79; O 2.08 -0.68 1.95; O -0.91 -1.83 -2.13; Sc -2.17 2.07 0.39; O 1.54 2.04 -1.81; O 2.10 2.17 1.06; Sc 1.33 1.11 2.74; Sc 0.37 -3.08 -1.06; O -3.37 0.53 -0.30; O -0.34 -3.37 0.74; Sc -0.34 2.20 -2.79; Sc -2.09 0.07 2.95; O 3.44 0.00 -1.13; O -1.44 -1.88 2.81; O -2.88 -2.27 0.29; Sc 3.30 -1.58 0.44; Sc 1.04 3.59 -0.01; O -1.54 0.60 -3.56; O 1.47 -0.75 -3.57"}}, "barrier_to_diffusion_eV": {"r²SCAN+rVV10": 1.18, "rev-vdW-DF2": 1.15, "PBE0-D3(BJ)": 1.1, "r²SCAN": 1.16}, "the_step_across_that_top_in_r²SCAN+rVV10": {"gas's_move_Å": 2.9, "film's_largest_move_Å": 0.2, "smallest_ring_found_that_the_gas_passes_through": "Sc₅O₅", "top_above_the_minima_on_its_two_sides,_at_the_relaxations'_settings_eV": [0.81, 1.17]}}}, "notes_on_the_results": {"doubts": ["The search in cell 4 stopped at its limit, so a lower path is more likely to have been missed there."]}, "run_times": ["r²SCAN+rVV10 relaxation and vibrations of the free gas, in VASP (1 atoms): 45 s on 16 vCPUs (AMD EPYC).", "single points in r²SCAN+rVV10, then rev-vdW-DF2, then r²SCAN, then PBE0-D3(BJ), in VASP, 16 runs (1 to 106 atoms): 185 to 10,164 s each on 16 vCPUs (AMD EPYC, Intel Xeon).", "r²SCAN+rVV10 relaxation of the film alone, in VASP, 10 runs (105 atoms): 303 to 1,111 s each on 16 vCPUs (AMD EPYC, Intel Xeon).", "the search for sites and paths with the learned potential PET-MAD-S 1.6, 5 runs (106 atoms): 1,085 to 5,079 s each on 16 vCPUs (AMD EPYC, Intel Xeon).", "r²SCAN+rVV10 relaxation of the gas at a site, in VASP, 18 runs (106 atoms): 238 to 825 s each on 16 vCPUs (AMD EPYC, Intel Xeon).", "r²SCAN+rVV10 search for the saddle at a top, in VASP, 30 runs (106 atoms): 547 to 3,270 s each on 16 vCPUs (AMD EPYC, Intel Xeon).", "r²SCAN+rVV10 relaxations from both sides of the highest top, in VASP, 5 runs (106 atoms): 1,566 to 3,731 s each on 16 vCPUs (AMD EPYC).", "single points in r²SCAN+rVV10, in VASP, 10 runs (105 atoms): 402 to 790 s each on 16 vCPUs (AMD EPYC, Intel Xeon).", "r²SCAN+rVV10 vibrations of the gas in the held film, in VASP, 10 runs (106 atoms): 431 to 815 s each on 16 vCPUs (AMD EPYC, Intel Xeon)."]}